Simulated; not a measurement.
{"material": "amorphous Zr₀.₇Al₀.₃O₁.₈₅ on Ge", "family": "amorphous insulators on silicon, germanium and other cubic channels", "design": {"channel": "Ge", "host": "Zr", "guest": "Al", "share": 0.3, "nitrogen": 0}, "what": "one periodic stack of amorphous Zr₀.₇Al₀.₃O₁.₈₅ and Ge(001), with two interfaces", "formula": "Al14Zr32Ge88O101", "method": "A stack is periodic, with two abrupt interfaces on Ge(001), and has no native oxide, interlayer, hydrogen or fixed charge. The insulator has just enough extra anions to take the electrons of the faces' cut bonds. The insulator was melted and quenched between the faces by the learned potential PET-MAD, with every mass set to 25 u, under restraints that keep the channel whole, its back bonds free of anions, the anions apart and the film unpolarised. Then r²SCAN relaxed it for up to about eight steps at one k-point, with the channel's inner planes held, and lined up the two sides by the potentials at their atoms. The insulator's edges are medians over 6 cells of the glass alone, which PET-MAD quenched and r²SCAN relaxed. They are from PBE0 with 1/ε∞ of exact exchange, in one snapshot of PET-MAD's zero-point and 300 K vibrations. The channel's edges are HSE06's at r²SCAN's lattice, with the valence edge raised as spin–orbit coupling raises r²SCAN's. The code is our DFT code, but for the channel's lattice and spin–orbit shift and the glass's ε∞, which are VASP's.", "check_against_measurements": {"summary": "This method failed its check, against internal photoemission from one group on 12 channels and photoemission from seven groups on silicon. Between channels, a change in the insulator's conduction edge over the channel's valence edge was 0.68 eV off (root mean square), where 0.5 was allowed and predicting no change gives 0.70. A change of insulator was 0.69 eV off for electrons, against 0.64, and 0.87 for holes, against 0.92. Without silica, both were about twice as far off as predicting no change. Against internal photoemission, the conduction edges of insulators other than silica lay 0.5 eV too low on silicon, on average, and 0.5 eV too high on germanium. Barriers for holes were 0.7 eV too high on average, and Al₂O₃'s and HfO₂'s on silicon 0.9 to 2.3 eV too high. Nine of the alloy channels weren't compared, SiGe among them. The channel's gap, which the barrier for electrons subtracts, is unchecked, as are the density, the permittivity and the bonds.", "properties": {}}, "caveats": ["The potential feels no long-range field, and it sets where the ions near the interface end up, and so the interface's dipole. Melting eight pairs again in r²SCAN moved their mean barriers by up to 0.7 eV, and the standard errors leave that out.", "A stack has a gap if r²SCAN gives it over 0.3 eV at its one k-point. The others are averaged in, and the mean is unsound if they are the majority.", "By our own rule, a cell is partly crystallised if its cations' strongest Bragg peak is over half a perfect crystal's. Glassy ones have 0.15 to 0.4 of it, and some lie between.", "The hybrid's gaps of these glasses can miss those of real films by about 2 eV either way. Silica's is 9.9 eV against a measured 8.9 (Afanas'ev and Stesmans, 2000)."], "this_stack": {"electron_barrier_ev": 2.487, "hole_barrier_ev": 2.926, "r2scan_gap_at_one_k_point_ev": 0.922}, "mean_of_all_stacks": {"electron_barrier_ev": 2.388, "hole_barrier_ev": 3.024, "percent_with_a_gap": 100.0}, "partly_crystallised": false, "strongest_bragg_peak_of_the_cations": 0.204, "mean_atom_of_the_channel_faces": {"bonds_to_insulator_anions": 2.0, "bonds_to_insulator_cations": 0.0, "bonds_along_the_face": 0.0, "share_with_under_four_bonds": 0.0}, "largest_force_left_ev_angstrom": 0.097, "quench_ps": 13.8, "structure_from_learned_potential": {"lattice_angstrom": [[11.361, 0.0, 0.0], [0.0, 11.361, 0.0], [0.0, 0.0, 31.713]], "sites_fractional": [["Ge", 0.0192, 0.0135, 0.4507], ["Ge", 0.2284, 0.2259, 0.4445], ["Ge", 0.0218, 0.5053, 0.4474], ["Ge", 0.2268, 0.7189, 0.45], ["Ge", 0.517, 0.0214, 0.4462], ["Ge", 0.7468, 0.2182, 0.4531], ["Ge", 0.5268, 0.5109, 0.4441], ["Ge", 0.7266, 0.7296, 0.4469], ["Ge", 0.1254, 0.3703, 0.4009], ["Ge", 0.3762, 0.125, 0.4017], ["Ge", 0.1244, 0.8682, 0.4062], ["Ge", 0.3737, 0.6197, 0.4042], ["Ge", 0.6396, 0.365, 0.4051], ["Ge", 0.8803, 0.1169, 0.404], ["Ge", 0.6174, 0.8703, 0.4033], ["Ge", 0.8741, 0.6186, 0.4056], ["Ge", 0.9962, 0.248, 0.3583], ["Ge", 0.2491, 0.9951, 0.3597], ["Ge", 0.9966, 0.7487, 0.3604], ["Ge", 0.2509, 0.4973, 0.3583], ["Ge", 0.502, 0.2524, 0.3592], ["Ge", 0.7482, 0.9958, 0.3598], ["Ge", 0.494, 0.7477, 0.3587], ["Ge", 0.7529, 0.4968, 0.3591], ["Ge", 0.125, 0.125, 0.3135], ["Ge", 0.375, 0.375, 0.3135], ["Ge", 0.125, 0.625, 0.3135], ["Ge", 0.375, 0.875, 0.3135], ["Ge", 0.625, 0.125, 0.3135], ["Ge", 0.875, 0.375, 0.3135], ["Ge", 0.625, 0.625, 0.3135], ["Ge", 0.875, 0.875, 0.3135], ["Ge", 0.0, 0.0, 0.2687], ["Ge", 0.25, 0.25, 0.2687], ["Ge", 0.0, 0.5, 0.2687], ["Ge", 0.25, 0.75, 0.2687], ["Ge", 0.5, 0.0, 0.2687], ["Ge", 0.75, 0.25, 0.2687], ["Ge", 0.5, 0.5, 0.2687], ["Ge", 0.75, 0.75, 0.2687], ["Ge", 0.125, 0.375, 0.2239], ["Ge", 0.375, 0.125, 0.2239], ["Ge", 0.125, 0.875, 0.2239], ["Ge", 0.375, 0.625, 0.2239], ["Ge", 0.625, 0.375, 0.2239], ["Ge", 0.875, 0.125, 0.2239], ["Ge", 0.625, 0.875, 0.2239], ["Ge", 0.875, 0.625, 0.2239], ["Ge", 0.0, 0.25, 0.1791], ["Ge", 0.25, 0.0, 0.1791], ["Ge", 0.0, 0.75, 0.1791], ["Ge", 0.25, 0.5, 0.1791], ["Ge", 0.5, 0.25, 0.1791], ["Ge", 0.75, 0.0, 0.1791], ["Ge", 0.5, 0.75, 0.1791], ["Ge", 0.75, 0.5, 0.1791], ["Ge", 0.125, 0.125, 0.1343], ["Ge", 0.375, 0.375, 0.1343], ["Ge", 0.125, 0.625, 0.1343], ["Ge", 0.375, 0.875, 0.1343], ["Ge", 0.625, 0.125, 0.1343], ["Ge", 0.875, 0.375, 0.1343], ["Ge", 0.625, 0.625, 0.1343], ["Ge", 0.875, 0.875, 0.1343], ["Ge", 0.9971, 0.0056, 0.0895], ["Ge", 0.2539, 0.2553, 0.0879], ["Ge", 0.9996, 0.4996, 0.0878], ["Ge", 0.2558, 0.7508, 0.0909], ["Ge", 0.502, 0.999, 0.0888], ["Ge", 0.7526, 0.2536, 0.0865], ["Ge", 0.499, 0.4997, 0.0856], ["Ge", 0.7501, 0.7532, 0.0895], ["Ge", 0.1376, 0.3899, 0.0416], ["Ge", 0.3856, 0.1304, 0.0449], ["Ge", 0.1358, 0.8853, 0.0513], ["Ge", 0.3787, 0.6397, 0.0417], ["Ge", 0.6325, 0.3795, 0.0391], ["Ge", 0.8911, 0.1397, 0.0405], ["Ge", 0.6348, 0.8826, 0.043], ["Ge", 0.8762, 0.6329, 0.0453], ["Ge", 0.0461, 0.2438, 0.9949], ["Ge", 0.2383, 0.0226, 0.0044], ["Ge", 0.0172, 0.7601, 0.0089], ["Ge", 0.2221, 0.5562, 0.9967], ["Ge", 0.5284, 0.2272, 0.9967], ["Ge", 0.7519, 0.023, 0.9982], ["Ge", 0.5266, 0.7449, 0.9971], ["Ge", 0.7385, 0.5334, 0.997], ["O", 0.0664, 0.4074, 0.7834], ["Al", 0.4913, 0.9981, 0.6371], ["Zr", 0.6475, 0.8656, 0.8299], ["O", 0.6426, 0.1267, 0.9755], ["Al", 0.2371, 0.0188, 0.6046], ["Zr", 0.8374, 0.5967, 0.8946], ["Zr", 0.2279, 0.5413, 0.5846], ["O", 0.2891, 0.7802, 0.4949], ["O", 0.8427, 0.9063, 0.8033], ["O", 0.3313, 0.9614, 0.6454], ["O", 0.6209, 0.628, 0.9825], ["O", 0.3062, 0.9527, 0.9624], ["Zr", 0.1417, 0.8945, 0.7543], ["O", 0.6448, 0.029, 0.6245], ["O", 0.5084, 0.7529, 0.5464], ["O", 0.7948, 0.2278, 0.5076], ["Al", 0.4455, 0.0578, 0.5419], ["Zr", 0.3424, 0.7791, 0.6723], ["Zr", 0.0458, 0.1148, 0.6899], ["O", 0.2911, 0.3329, 0.5766], ["O", 0.4344, 0.1569, 0.6298], ["Zr", 0.109, 0.2318, 0.7961], ["Zr", 0.8177, 0.9365, 0.7402], ["Zr", 0.4392, 0.3285, 0.78], ["O", 0.4114, 0.6579, 0.8662], ["O", 0.4538, 0.8104, 0.7254], ["Al", 0.7106, 0.1408, 0.5478], ["Al", 0.9084, 0.8914, 0.928], ["Zr", 0.0798, 0.3715, 0.8914], ["O", 0.9609, 0.8779, 0.9793], ["O", 0.757, 0.123, 0.7197], ["O", 0.4661, 0.9457, 0.5792], ["O", 0.21, 0.5127, 0.8446], ["O", 0.5287, 0.8238, 0.6416], ["O", 0.3728, 0.6151, 0.6953], ["O", 0.1246, 0.1225, 0.4654], ["Zr", 0.4818, 0.6221, 0.7505], ["O", 0.0207, 0.315, 0.9469], ["O", 0.3242, 0.4636, 0.756], ["O", 0.698, 0.2215, 0.8926], ["O", 0.8061, 0.3647, 0.737], ["O", 0.1084, 0.6565, 0.9817], ["Zr", 0.5766, 0.5997, 0.848], ["Zr", 0.9852, 0.4021, 0.7238], ["O", 0.4908, 0.0357, 0.6957], ["O", 0.07, 0.0366, 0.8095], ["O", 0.4959, 0.4546, 0.4937], ["O", 0.497, 0.8006, 0.9469], ["O", 0.6321, 0.9563, 0.7751], ["Zr", 0.7045, 0.4776, 0.6964], ["O", 0.9236, 0.7958, 0.5626], ["O", 0.4466, 0.9901, 0.4934], ["O", 0.7264, 0.9988, 0.8664], ["Zr", 0.4622, 0.2999, 0.5932], ["Zr", 0.1872, 0.563, 0.7818], ["Al", 0.7539, 0.2318, 0.761], ["O", 0.5531, 0.1686, 0.5509], ["O", 0.2978, 0.098, 0.5583], ["O", 0.1765, 0.8051, 0.6967], ["O", 0.0772, 0.228, 0.5608], ["O", 0.8892, 0.5444, 0.699], ["O", 0.4249, 0.2589, 0.7224], ["O", 0.3308, 0.6783, 0.7884], ["O", 0.2227, 0.4761, 0.6425], ["Zr", 0.1372, 0.3171, 0.6259], ["Al", 0.6685, 0.0797, 0.9127], ["Zr", 0.4045, 0.9115, 0.9125], ["O", 0.7242, 0.4879, 0.855], ["Zr", 0.0132, 0.6828, 0.6997], ["O", 0.1452, 0.1293, 0.9796], ["O", 0.4756, 0.8736, 0.8486], ["O", 0.3082, 0.7035, 0.6161], ["O", 0.2823, 0.0669, 0.8844], ["Al", 0.2222, 0.2274, 0.5406], ["O", 0.1096, 0.5355, 0.7192], ["O", 0.7026, 0.6742, 0.5594], ["O", 0.5823, 0.7114, 0.7956], ["O", 0.0746, 0.4407, 0.5798], ["O", 0.8468, 0.1722, 0.8001], ["O", 0.3749, 0.5812, 0.551], ["O", 0.2613, 0.3321, 0.8951], ["Zr", 0.6305, 0.8448, 0.582], ["O", 0.7785, 0.2342, 0.5876], ["O", 0.731, 0.5336, 0.635], ["O", 0.9081, 0.0753, 0.6534], ["O", 0.6277, 0.277, 0.7896], ["O", 0.509, 0.4507, 0.8854], ["O", 0.7987, 0.5106, 0.9474], ["O", 0.0024, 0.3067, 0.6654], ["Zr", 0.1619, 0.9649, 0.8603], ["O", 0.7817, 0.9879, 0.9431], ["Al", 0.8589, 0.8908, 0.5244], ["O", 0.7468, 0.7762, 0.6285], ["O", 0.4662, 0.2569, 0.8441], ["O", 0.1258, 0.6078, 0.4677], ["Zr", 0.8888, 0.0453, 0.8378], ["O", 0.6996, 0.7204, 0.8665], ["O", 0.0891, 0.7232, 0.7662], ["O", 0.2744, 0.5278, 0.946], ["O", 0.0409, 0.2375, 0.8554], ["O", 0.2086, 0.0474, 0.7203], ["O", 0.004, 0.6998, 0.6315], ["O", 0.6359, 0.1117, 0.4645], ["Al", 0.0642, 0.781, 0.5863], ["O", 0.9621, 0.9783, 0.4995], ["Zr", 0.7505, 0.1428, 0.6541], ["Zr", 0.5523, 0.5728, 0.5376], ["O", 0.5119, 0.0561, 0.9088], ["Zr", 0.3376, 0.1353, 0.6885], ["O", 0.1734, 0.8931, 0.5832], ["O", 0.5128, 0.4894, 0.8021], ["O", 0.7016, 0.3219, 0.656], ["O", 0.9719, 0.4192, 0.4906], ["O", 0.6818, 0.8945, 0.7014], ["Zr", 0.3565, 0.4319, 0.6898], ["O", 0.6379, 0.6477, 0.7059], ["O", 0.2482, 0.8928, 0.806], ["O", 0.8841, 0.7853, 0.7183], ["Al", 0.6526, 0.7687, 0.6726], ["O", 0.7882, 0.8036, 0.4879], ["O", 0.9928, 0.9826, 0.7302], ["O", 0.9778, 0.5055, 0.8792], ["O", 0.2623, 0.8286, 0.8804], ["O", 0.2409, 0.2892, 0.6804], ["O", 0.4517, 0.2674, 0.9516], ["O", 0.8981, 0.7498, 0.9102], ["O", 0.2745, 0.28, 0.4931], ["Zr", 0.3887, 0.2065, 0.8966], ["Zr", 0.6341, 0.3332, 0.8531], ["Zr", 0.8369, 0.6433, 0.5998], ["O", 0.9938, 0.9709, 0.8888], ["O", 0.5374, 0.4566, 0.7221], ["Zr", 0.9427, 0.3414, 0.5445], ["O", 0.5968, 0.421, 0.5727], ["O", 0.6233, 0.6234, 0.4705], ["O", 0.8424, 0.4621, 0.5732], ["O", 0.4589, 0.405, 0.6402], ["O", 0.026, 0.2231, 0.7389], ["O", 0.1636, 0.1247, 0.6363], ["O", 0.1528, 0.6802, 0.558], ["Al", 0.5506, 0.931, 0.7294], ["Zr", 0.3295, 0.7753, 0.5558], ["Al", 0.3485, 0.7803, 0.8326], ["O", 0.2767, 0.2473, 0.7943], ["Zr", 0.3386, 0.5066, 0.8889], ["Al", 0.7269, 0.3921, 0.6046], ["O", 0.7383, 0.9781, 0.5478]]}, "structure_after_r2scan": {"lattice_angstrom": [[11.361, 0.0, 0.0], [0.0, 11.361, 0.0], [0.0, 0.0, 31.713]], "sites_fractional": [["Ge", 0.0153, 0.0102, 0.4519], ["Ge", 0.2265, 0.2219, 0.4453], ["Ge", 0.0197, 0.5053, 0.4454], ["Ge", 0.2253, 0.7172, 0.4495], ["Ge", 0.5174, 0.0187, 0.4474], ["Ge", 0.7409, 0.2156, 0.453], ["Ge", 0.5243, 0.5114, 0.4425], ["Ge", 0.724, 0.7261, 0.4463], ["Ge", 0.1257, 0.3677, 0.4013], ["Ge", 0.3772, 0.1238, 0.4027], ["Ge", 0.1236, 0.8682, 0.4072], ["Ge", 0.3727, 0.6205, 0.4038], ["Ge", 0.6365, 0.365, 0.405], ["Ge", 0.8785, 0.1156, 0.4049], ["Ge", 0.6181, 0.8697, 0.4036], ["Ge", 0.8725, 0.6189, 0.405], ["Ge", 0.9952, 0.2466, 0.3581], ["Ge", 0.2488, 0.9948, 0.3597], ["Ge", 0.9971, 0.7491, 0.3599], ["Ge", 0.2502, 0.4964, 0.3579], ["Ge", 0.5005, 0.251, 0.3586], ["Ge", 0.7476, 0.996, 0.3593], ["Ge", 0.4942, 0.7483, 0.358], ["Ge", 0.7523, 0.4957, 0.3584], ["Ge", 0.125, 0.125, 0.3135], ["Ge", 0.375, 0.375, 0.3135], ["Ge", 0.125, 0.625, 0.3135], ["Ge", 0.375, 0.875, 0.3135], ["Ge", 0.625, 0.125, 0.3135], ["Ge", 0.875, 0.375, 0.3135], ["Ge", 0.625, 0.625, 0.3135], ["Ge", 0.875, 0.875, 0.3135], ["Ge", 0.0, 0.0, 0.2687], ["Ge", 0.25, 0.25, 0.2687], ["Ge", 0.0, 0.5, 0.2687], ["Ge", 0.25, 0.75, 0.2687], ["Ge", 0.5, 0.0, 0.2687], ["Ge", 0.75, 0.25, 0.2687], ["Ge", 0.5, 0.5, 0.2687], ["Ge", 0.75, 0.75, 0.2687], ["Ge", 0.125, 0.375, 0.2239], ["Ge", 0.375, 0.125, 0.2239], ["Ge", 0.125, 0.875, 0.2239], ["Ge", 0.375, 0.625, 0.2239], ["Ge", 0.625, 0.375, 0.2239], ["Ge", 0.875, 0.125, 0.2239], ["Ge", 0.625, 0.875, 0.2239], ["Ge", 0.875, 0.625, 0.2239], ["Ge", 0.0, 0.25, 0.1791], ["Ge", 0.25, 0.0, 0.1791], ["Ge", 0.0, 0.75, 0.1791], ["Ge", 0.25, 0.5, 0.1791], ["Ge", 0.5, 0.25, 0.1791], ["Ge", 0.75, 0.0, 0.1791], ["Ge", 0.5, 0.75, 0.1791], ["Ge", 0.75, 0.5, 0.1791], ["Ge", 0.125, 0.125, 0.1343], ["Ge", 0.375, 0.375, 0.1343], ["Ge", 0.125, 0.625, 0.1343], ["Ge", 0.375, 0.875, 0.1343], ["Ge", 0.625, 0.125, 0.1343], ["Ge", 0.875, 0.375, 0.1343], ["Ge", 0.625, 0.625, 0.1343], ["Ge", 0.875, 0.875, 0.1343], ["Ge", 0.9944, 0.0066, 0.0898], ["Ge", 0.2518, 0.2559, 0.0883], ["Ge", 0.9977, 0.5002, 0.0883], ["Ge", 0.2539, 0.7518, 0.0914], ["Ge", 0.5003, 0.999, 0.0897], ["Ge", 0.751, 0.2525, 0.0865], ["Ge", 0.4974, 0.4986, 0.0866], ["Ge", 0.7495, 0.7524, 0.0896], ["Ge", 0.131, 0.3869, 0.0417], ["Ge", 0.3785, 0.1256, 0.0456], ["Ge", 0.1292, 0.8825, 0.0517], ["Ge", 0.3743, 0.6353, 0.0429], ["Ge", 0.6242, 0.3742, 0.0393], ["Ge", 0.8855, 0.1367, 0.039], ["Ge", 0.6281, 0.8789, 0.0435], ["Ge", 0.8729, 0.6295, 0.0445], ["Ge", 0.0398, 0.2431, 0.9942], ["Ge", 0.2305, 0.0193, 0.0052], ["Ge", 0.0137, 0.7567, 0.0084], ["Ge", 0.2183, 0.5512, 0.9983], ["Ge", 0.5171, 0.2214, 0.9968], ["Ge", 0.7399, 0.0204, 0.9992], ["Ge", 0.5205, 0.7394, 0.9988], ["Ge", 0.7307, 0.5271, 0.9987], ["O", 0.044, 0.3894, 0.7833], ["Al", 0.469, 0.9772, 0.6375], ["Zr", 0.6241, 0.8484, 0.8297], ["O", 0.6293, 0.1193, 0.9758], ["Al", 0.2176, 0.0026, 0.6037], ["Zr", 0.8141, 0.5823, 0.8958], ["Zr", 0.2155, 0.5251, 0.5858], ["O", 0.2814, 0.7722, 0.4969], ["O", 0.8184, 0.8877, 0.8023], ["O", 0.3087, 0.9444, 0.6453], ["O", 0.6201, 0.6287, 0.9834], ["O", 0.292, 0.9475, 0.9623], ["Zr", 0.1153, 0.8786, 0.755], ["O", 0.6242, 0.0016, 0.6254], ["O", 0.4959, 0.7382, 0.5486], ["O", 0.7873, 0.229, 0.508], ["Al", 0.428, 0.0436, 0.5418], ["Zr", 0.3186, 0.761, 0.6737], ["Zr", 0.0243, 0.0989, 0.6891], ["O", 0.2738, 0.3166, 0.5781], ["O", 0.4169, 0.1385, 0.6304], ["Zr", 0.087, 0.2121, 0.7953], ["Zr", 0.7937, 0.922, 0.7394], ["Zr", 0.4179, 0.3099, 0.7805], ["O", 0.3913, 0.6419, 0.8666], ["O", 0.4282, 0.7911, 0.7267], ["Al", 0.6919, 0.1318, 0.5433], ["Al", 0.8901, 0.8787, 0.9288], ["Zr", 0.0634, 0.3641, 0.8878], ["O", 0.9606, 0.8725, 0.9772], ["O", 0.7336, 0.1046, 0.718], ["O", 0.4461, 0.9302, 0.579], ["O", 0.1844, 0.494, 0.8468], ["O", 0.5041, 0.8059, 0.6422], ["O", 0.3467, 0.5965, 0.6968], ["O", 0.12, 0.1206, 0.4669], ["Zr", 0.4581, 0.6024, 0.7509], ["O", 0.0146, 0.3113, 0.9456], ["O", 0.3004, 0.4445, 0.757], ["O", 0.6825, 0.2032, 0.8915], ["O", 0.7832, 0.3462, 0.7364], ["O", 0.1086, 0.654, 0.9824], ["Zr", 0.556, 0.5821, 0.8477], ["Zr", 0.963, 0.3854, 0.7234], ["O", 0.4668, 0.0148, 0.6962], ["O", 0.0481, 0.0194, 0.8094], ["O", 0.4881, 0.4533, 0.4917], ["O", 0.4816, 0.7913, 0.9487], ["O", 0.6061, 0.9424, 0.7758], ["Zr", 0.6806, 0.458, 0.6959], ["O", 0.9083, 0.7872, 0.5636], ["O", 0.4394, 0.9818, 0.4926], ["O", 0.7063, 0.9782, 0.8673], ["Zr", 0.4455, 0.2845, 0.5946], ["Zr", 0.1631, 0.5446, 0.7824], ["Al", 0.7307, 0.2123, 0.7596], ["O", 0.5343, 0.1551, 0.5514], ["O", 0.2794, 0.0822, 0.5578], ["O", 0.1525, 0.7881, 0.6974], ["O", 0.0618, 0.2183, 0.5595], ["O", 0.8668, 0.5284, 0.6998], ["O", 0.3992, 0.2393, 0.7231], ["O", 0.3072, 0.6586, 0.7899], ["O", 0.2011, 0.4568, 0.6435], ["Zr", 0.1155, 0.3008, 0.6253], ["Al", 0.6509, 0.0635, 0.9131], ["Zr", 0.3868, 0.8963, 0.913], ["O", 0.7029, 0.4712, 0.8554], ["Zr", 0.9911, 0.666, 0.6995], ["O", 0.1407, 0.129, 0.9807], ["O", 0.4531, 0.8573, 0.8486], ["O", 0.2867, 0.6841, 0.6178], ["O", 0.2636, 0.0511, 0.8836], ["Al", 0.2075, 0.2136, 0.5399], ["O", 0.0884, 0.5187, 0.7196], ["O", 0.6924, 0.6598, 0.5581], ["O", 0.5604, 0.6945, 0.7954], ["O", 0.0582, 0.4295, 0.5803], ["O", 0.8225, 0.1494, 0.7984], ["O", 0.363, 0.5664, 0.5528], ["O", 0.2447, 0.3181, 0.8964], ["Zr", 0.6169, 0.8352, 0.5823], ["O", 0.7498, 0.2147, 0.5881], ["O", 0.7125, 0.5153, 0.6349], ["O", 0.8866, 0.0587, 0.6526], ["O", 0.6069, 0.2595, 0.7894], ["O", 0.4913, 0.4354, 0.8859], ["O", 0.784, 0.4931, 0.9487], ["O", 0.9797, 0.2918, 0.6644], ["Zr", 0.142, 0.9484, 0.8607], ["O", 0.7664, 0.9771, 0.9446], ["Al", 0.8499, 0.8857, 0.5251], ["O", 0.7239, 0.7575, 0.6289], ["O", 0.447, 0.2414, 0.8451], ["O", 0.123, 0.607, 0.4661], ["Zr", 0.8649, 0.0249, 0.8371], ["O", 0.6769, 0.704, 0.8665], ["O", 0.0662, 0.7057, 0.7669], ["O", 0.2733, 0.5185, 0.9483], ["O", 0.021, 0.2259, 0.8543], ["O", 0.1856, 0.0294, 0.7203], ["O", 0.9846, 0.6812, 0.631], ["O", 0.6344, 0.1082, 0.4702], ["Al", 0.0484, 0.7628, 0.586], ["O", 0.9542, 0.9744, 0.5005], ["Zr", 0.7288, 0.1246, 0.651], ["Zr", 0.5403, 0.5601, 0.5383], ["O", 0.4947, 0.0404, 0.9095], ["Zr", 0.3154, 0.1164, 0.6881], ["O", 0.1583, 0.8743, 0.583], ["O", 0.489, 0.4716, 0.8026], ["O", 0.6784, 0.3042, 0.6557], ["O", 0.9682, 0.4216, 0.4895], ["O", 0.6564, 0.8707, 0.7031], ["Zr", 0.3304, 0.4128, 0.6909], ["O", 0.612, 0.6272, 0.7051], ["O", 0.2238, 0.874, 0.8064], ["O", 0.8654, 0.772, 0.7175], ["Al", 0.6275, 0.7489, 0.6724], ["O", 0.7814, 0.7989, 0.4883], ["O", 0.9689, 0.9697, 0.73], ["O", 0.9541, 0.4956, 0.8782], ["O", 0.2416, 0.8131, 0.8814], ["O", 0.2143, 0.2688, 0.6813], ["O", 0.438, 0.2543, 0.9514], ["O", 0.8696, 0.735, 0.9145], ["O", 0.2698, 0.2724, 0.4949], ["Zr", 0.3686, 0.1904, 0.8976], ["Zr", 0.6154, 0.3152, 0.8528], ["Zr", 0.8186, 0.6259, 0.5998], ["O", 0.9715, 0.9527, 0.8876], ["O", 0.5135, 0.4364, 0.7231], ["Zr", 0.9345, 0.3379, 0.5412], ["O", 0.5777, 0.4058, 0.5734], ["O", 0.6187, 0.6218, 0.4691], ["O", 0.8255, 0.4444, 0.5732], ["O", 0.436, 0.3886, 0.6417], ["O", 0.0032, 0.2071, 0.7382], ["O", 0.1421, 0.107, 0.6351], ["O", 0.1388, 0.6622, 0.5583], ["Al", 0.5257, 0.9112, 0.7304], ["Zr", 0.3159, 0.7591, 0.5574], ["Al", 0.3257, 0.7628, 0.8333], ["O", 0.2546, 0.2299, 0.7954], ["Zr", 0.3219, 0.49, 0.8902], ["Al", 0.7095, 0.3735, 0.6041], ["O", 0.7245, 0.9697, 0.5475]]}, "definitions": "The barrier for holes is the channel's valence edge less the insulator's, and that for electrons is the insulator's conduction edge less the channel's. By our own rule, the glass's valence edge passes over one filled level for every 20 anions, which in oxides usually puts it 0.2 to 0.7 eV under the highest, and with nitrogen can put it further. Its conduction edge passes over up to as many empty levels that are spread over fewer than ten atoms.", "run_times": ["r²SCAN and HSE06 on the channel's crystal in our DFT code (8 atoms): 44 s on 16 vCPUs (Intel Xeon).", "melt, quench and vibrations of the glass with PET-MAD, 6 runs (114 atoms): 1,701 to 1,749 s each on 4 vCPUs (AMD EPYC).", "r²SCAN relaxation of the glass in our DFT code, 6 runs (114 atoms): 88 to 669 s each on 16 vCPUs (AMD EPYC).", "levels of the glass in our DFT code, once with HSE06 and twice with dielectric-dependent PBE0, 6 runs (114 atoms): 209 to 320 s each on 16 vCPUs (AMD EPYC).", "melt and quench of the insulator on the channel with PET-MAD, 10 runs (235 atoms): 766 to 2,426 s each on 16 vCPUs (AMD EPYC, Intel Xeon).", "r²SCAN relaxation of the stack in our DFT code, 10 runs (235 atoms): 238 to 971 s each on 16 vCPUs (AMD EPYC, Intel Xeon)."]}